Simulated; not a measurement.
{"formula": "AuMo6Te6", "space_group": "C2/m", "property": "one free layer's structure and bands, and the energy to peel it off the crystal", "method": {"name": "r²SCAN+rVV10", "program": "dft", "known_error": "In our tests its exfoliation energies lay within the wide scatter of measurements for three crystals and 35% under the one measurement for a fourth, and of gapless layers only graphene has been compared, whose work function it put 0.3 eV too low."}, "notes": ["The layer's values leave out spin–orbit coupling.", "The shortest contact between the crystal's layers is Te–Te.", "The layer was relaxed with about 14 Å of vacuum between its images, keeping its symmetry, and wasn't tested for distortions or unstable vibrations. Its cell is converged to about 0.3% by its stress, with any steps made between relaxations in fixed cells.", "The space group and the ground state are the bulk crystal's, as are the sizes of the errors in the later notes, though their warnings about the method hold for the layer too."], "caution": "The crystal's structure or ground state is in some doubt; see the notes after the results.", "values": {"exfoliation_energy_meV_per_Å2": 21.7, "exfoliation_energy_meV_per_atom": 69, "layer_band_gap_eV": 0.0, "layer_states_at_fermi_level_per_eV_per_atom": 0.29, "layer_work_function_eV": 4.88, "layer_magnetic_order": "none", "layer_thickness_between_outermost_nuclei_Å": 6.42, "layer_strain_when_freed_percent": {"least": -0.6, "greatest": 0.0}, "layer_spacing_in_the_crystal_Å": 7.9, "shortest_contact_between_layers_Å": 3.71}, "structure": {"free_layer": {"layer_group_in_its_standard_setting": "c2/m11", "cell": {"a": 4.569, "b": 9.295, "gamma": 104.23}, "columns": ["element", "x", "y", "height_Å"], "atoms": [["Au", 0.0, 0.0, 0.0], ["Mo", 0.7428, 0.4857, -1.509], ["Mo", 0.3193, 0.6387, -0.876], ["Mo", 0.1726, 0.3452, -0.632], ["Mo", 0.8274, 0.6548, 0.632], ["Mo", 0.6807, 0.3614, 0.876], ["Mo", 0.2572, 0.5143, 1.509], ["Te", 0.2341, 0.4681, -3.211], ["Te", 0.8977, 0.7953, -1.983], ["Te", 0.5886, 0.1772, -1.463], ["Te", 0.4114, 0.8228, 1.463], ["Te", 0.1023, 0.2047, 1.983], ["Te", 0.766, 0.5319, 3.211]], "relaxed_in": "r²SCAN+rVV10"}, "bulk_crystal": {"cell": {"a": 17.685, "b": 4.569, "c": 9.4, "beta": 120.5}, "sites": [["Au", "2a", 0, 0, 0], ["Mo", "4i", 0.1508, 0, 0.3809], ["Mo", "4i", 0.288, 0, 0.6867], ["Mo", "4i", 0.311, 0, 0.4306], ["Te", "4i", 0.1203, 0, 0.6464], ["Te", "4i", 0.1734, 0, 0.0961], ["Te", "4i", 0.4622, 0, 0.7413]], "relaxed_in": "r²SCAN+rVV10", "starting_structure": "a guess, made by putting other elements into another crystal's structure, and relaxing or resizing it with learned potentials"}}, "ground_state": {"method": "r²SCAN+rVV10", "program": "dft", "energy_above_hull_meV_per_atom": 26, "magnetic_order": "none"}, "notes_on_the_results": {"notes": ["The remaining notes are on the crystal's structure and ground state.", "Another structure of this formula, one built by analogy with a form of AgMo₆Te₆, in space group C2, lies 6 meV per atom below the crystal."]}, "run_times": {"this_property": ["r²SCAN+rVV10 single point, 13 runs (13 atoms): from 19 s (72 k-points, cell with vacuum) to 2.0 min (648 k-points) on 16 vCPUs, summing to 18 min.", "r²SCAN+rVV10 relaxation in a fixed cell, 4 runs (13 atoms, 72 k-points, cell with vacuum): from 35 s to 65 s (both of those: 4 steps) on 16 vCPUs, summing to 3.1 min.", "r²SCAN+rVV10 single point with band energies (13 atoms, 72 k-points, bands at 109 k-points, cell with vacuum): 88 s on 16 vCPUs (Intel Xeon).", "Together these used 5.9 vCPU-hours."]}}